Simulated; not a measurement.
{"title": "HF splitting its H–F bond, from starts over Ru and O, on bare RuO₂(110)", "sort": "an etchant's dissociation", "process": "chemical etching, by neutral molecules or atoms in a vacuum, with no ions, light or solvent", "equation": "the surface + HF(g) → F (on 1 Ru) + H (on 1 O)", "notation": "A star marks an atom that is bound to the rest of the solid, a dot a dangling bond, and (g) one molecule or atom in the gas.", "surface": "bare RuO₂(110).", "molecules": ["HF, hydrogen fluoride"], "series": [{"series": "A molecule parts over two of the surface's atoms (the proton's relay: none; the surface: bare RuO₂(110); the atoms to which its halves are drawn: Ru and O)", "what_changes": "the etchant", "here": "HF"}, {"series": "A molecule parts over two of the surface's atoms (the etchant: HF; the proton's relay: none; the atoms to which its halves are drawn: a cation and O)", "what_changes": "the surface and its site", "here": "bare RuO₂(110); Ru and O"}], "method": {"slab": "The slab was cut from the bulk crystal, with 3 trilayers. The lowest is held at the bulk's places. For this record DFT relaxed all but the 36 held atoms of the slab's 108 (Ru₃₆O₇₂), in a periodic cell of 11.25 by 11.25 Å at 112° (1.18 nm²) that is 25 Å high.", "dft": "Plane-wave PAW DFT, with a cutoff of 570 eV (around which the plane waves fade out), a 3×3 mesh of k-points centred on Γ, Gaussian smearing of 0.2 eV and a dipole correction. Each gas is one molecule in a box, at the same cutoff. Structures were converged on r²SCAN+rVV10's own forces, to 0.03 eV/Å unless a doubt says otherwise, by our optimiser, in which a learned potential only chooses the next point. Each energy is then a single point with a search for lower electronic states, magnetic ones included. That search keeps the metal's magnetic order.", "search": "Paths were searched with the potential PET-MAD (PET-MAD-S 1.6, learned from r²SCAN without spin), with D3(BJ) added. From 2 choices of reacting atoms it relaxed 80 poses with the bonds half made, tried to climb from 2 of them to saddles, and drove the bonds from 10 other starts, and found 10 paths, repeats included. One of the lowest paths was then tried in DFT. A lower path, or another reaction altogether, may exist. Any barrier between the gas and the path's start wasn't searched for in DFT. Beside those counts, a second search from 22 new starts, with another learned potential, offered DFT no further path.", "zero_point_terms": "They are harmonic, from the vibrations of 11 atoms at and around the reacting bonds, with all the others held."}, "known_errors": ["This sort of step hasn't been checked against measurements. Where 17 saddles from the same search were set against experiments, mostly for small molecules on silicon and metals, r²SCAN+rVV10's energy from the gas was off by 0.38 eV on average (70% of their mean size), and too low in 16. In a related check of 14 measured bonds of H, O, Cl and I atoms to metals, r²SCAN+rVV10 overbound by a mean 12% (28% in the four with a halogen), where RPBE erred by 5%.", "In a random 44 steps with a whole barrier, a harder search from another seed moved that by a mean 0.04 eV (3%), and lowered no highest saddle by over 0.05 eV, but in two it found only a barrier 0.3 or 0.5 eV (5 or 48%) higher. Of eight with a partial or stray path, it lowered one by 1.05 eV (75% of those barriers' mean). Of 11 with no barrier, it gave a saddle in one. ", "Energies are electronic ones, extrapolated to no smearing, with no zero-point, thermal or entropy terms and no spin–orbit coupling. They hold for this slab and coverage, and the slab's size wasn't varied for this case."], "reacting_bonds": {"mechanism_searched": "The molecule's F is drawn towards Ru, but may end elsewhere. Its H is drawn towards O, but may end elsewhere.", "site_and_mechanism": "over two atoms that aren't bonded", "bonds_to_break": ["F109–H110"], "pairs_that_the_search_drew_together": ["Ru79–F109", "O107–H110"]}, "outcome": "No barrier was found along this path. DFT followed it downhill to the reacted state. It starts 0.28 eV below the reactants apart, with the gas's nearest atom 2.3 Å from one of the surface's.", "values": [{"quantity": "barrier from the path's start to its end", "definition": "No saddle was found, in r²SCAN+rVV10. The other methods didn't test that.", "eV": {"r²SCAN+rVV10": 0.0}}, {"quantity": "reaction energy", "definition": "The energy of the path's end less that of the reactants apart. It's negative where the step releases energy. The product is the minimum in which this path ends, and may not be the lowest.", "eV": {"r²SCAN+rVV10": -1.83, "rev-vdW-DF2": -1.57, "RPBE": -1.07}, "zero_point_term_to_add_eV": {"r²SCAN+rVV10": 0.13}}], "notes": ["In rev-vdW-DF2 the atoms' moments differ much from r²SCAN+rVV10's in the surface before the step and the path's end.", "In RPBE the atoms' moments differ much from r²SCAN+rVV10's in the surface before the step and the path's end."], "states": {"about": "All of these are r²SCAN+rVV10's, unless a key names another method. An atom's number is its place in the cell, and a bonded neighbour is any atom within about 1.3 times the sum of the covalent radii, which at a saddle can be a mere contact. Energies count from the surface before the step, with any arriving gas far away. Stiff vibrations are the harmonic ones above 1300 cm⁻¹, of the atoms around the reacting bonds alone. Atoms' moments are Hirshfeld's. Where a molecule has no bound empty level, its LUMO is a state of its box. A d band's centre is taken from 10 eV below the Fermi level to 5 eV above. The dipole is the whole cell's, and is positive where its positive end is on top.", "in_order": [{"state": "the surface before the step", "is": "a minimum", "bonded_neighbours_Å": {"Ru79": "O67 1.85, O101 1.97, O93 1.97, O100 1.97, O91 1.97", "O107": "Ru88 1.91, Ru89 1.91"}, "bader_charges_e": {"Ru79": 1.74, "O107": -0.82}, "moments_muB": {"cell": 10.12, "Ru79": -0.88, "O107": 0.41}, "work_function_eV": 5.67, "d_band_centres_from_the_fermi_level_eV": {"Ru79": -1.42}, "cell's_moment_by_method_muB": {"r²SCAN+rVV10": 10.1, "rev-vdW-DF2": 6.4, "RPBE": 7.6}, "dipole_e_Å": 0.07}, {"state": "the arriving gas", "is": "a molecule of HF", "lengths_Å": {"F109–H110": 0.92}, "stiff_vibrations_per_cm": [4095], "bonded_neighbours_Å": {"F109": "H110 0.92", "H110": "F109 0.92"}, "bader_charges_e": {"F109": -0.72, "H110": 0.72}, "homo_lumo_gap_eV": {"r²SCAN+rVV10": 9.73}}, {"state": "the path's start", "is": "no minimum, but the point from which DFT's free relaxation began, as the potential's search placed it", "energy_eV": -0.28, "lengths_Å": {"F109–H110": 0.93, "Ru79–F109": 4.03, "O107–H110": 2.3}}, {"state": "the path's end", "is": "a minimum", "energy_eV": -1.83, "lengths_Å": {"F109–H110": 2.05, "Ru79–F109": 1.91, "O107–H110": 0.97}, "stiff_vibrations_per_cm": [3613], "bonded_neighbours_Å": {"Ru79": "F109 1.91, O67 1.93, O91 1.98, O93 1.98, O100 1.99, O101 1.99", "O107": "H110 0.97, Ru88 2.05, Ru89 2.05", "F109": "Ru79 1.91", "H110": "O107 0.97"}, "bader_charges_e": {"Ru79": 1.95, "O107": -1.09, "F109": -0.64, "H110": 0.62, "sum over the atoms from the gas": -0.01}, "moments_muB": {"cell": 9.2, "Ru79": -1.15, "O107": 0.07, "F109": -0.1, "H110": 0.0}, "work_function_eV": 5.93, "dipole_e_Å": -0.09}]}, "structures": {"about": "Positions in Å of the reacting groups and the atoms that hold them, with the vacuum along +z. The minima and saddles are r²SCAN+rVV10's. The slab is periodic in its plane, so two bonded atoms may be printed a cell apart.", "the path's start": "O67 7.89 6.11 11.58; Ru79 7.89 6.11 13.43; Ru88 4.84 4.37 13.67; Ru89 7.41 2.63 13.67; O91 9.86 6.24 13.61; O93 7.29 7.98 13.61; O100 5.93 5.99 13.62; O101 8.50 4.24 13.62; O107 6.13 3.51 14.81; F109 7.25 5.10 17.28; H110 6.76 4.46 16.82", "the path's end": "O67 7.90 6.11 11.61; Ru79 7.87 6.07 13.54; Ru88 4.79 4.37 13.60; Ru89 7.43 2.58 13.60; O91 9.84 6.20 13.62; O93 7.26 7.95 13.62; O100 5.88 5.95 13.52; O101 8.49 4.18 13.52; O107 6.15 3.53 14.89; F109 7.74 5.88 15.43; H110 6.59 4.19 15.46"}, "notes_on_the_results": {"doubts": ["This slab's lowest state is magnetic in r²SCAN+rVV10, and more weakly so in RPBE, which wasn't checked against a measurement."]}, "run_times": ["search for the step's paths with the learned potential PET-MAD and D3(BJ) (110 atoms): 679 s on 16 vCPUs (AMD EPYC).", "starts for a second search with the learned potential PET-MAD and D3(BJ) (110 atoms): 190 s on 8 vCPUs (Intel Xeon).", "searches for saddles and their ends with a learned potential, and not DFT (110 atoms): 10 s on one shared H100.", "r²SCAN+rVV10 relaxation, with the learned potential PET-MAD choosing the steps (108 atoms): 1,001 s on 32 vCPUs (Intel Xeon).", "r²SCAN+rVV10 single point, with a search for lower electronic states, 3 runs (108 to 110 atoms): 380 to 688 s each on 32 vCPUs (AMD EPYC, Intel Xeon).", "r²SCAN+rVV10 relaxation of a molecule in the DFT code, with the learned potential PET-MAD choosing the steps (2 atoms): 11 s on 8 vCPUs (AMD EPYC).", "r²SCAN+rVV10 single point of a molecule in the DFT code, with a search for lower electronic states (2 atoms): 17 s on 8 vCPUs (AMD EPYC).", "r²SCAN+rVV10 search for saddles and their ends in the DFT code, with the learned potential PET-MAD choosing the steps (110 atoms): 1,253 s on 32 vCPUs (Intel Xeon).", "rev-vdW-DF2 single point of a molecule in the DFT code, with a search for lower electronic states (2 atoms): 9 s on 8 vCPUs (AMD EPYC).", "RPBE single point of a molecule in the DFT code, with a search for lower electronic states (2 atoms): 6 s on 8 vCPUs (AMD EPYC).", "rev-vdW-DF2 single point, with a search for lower electronic states, 2 runs (108 to 110 atoms): 358 to 494 s each on 32 vCPUs (AMD EPYC).", "RPBE single point, with a search for lower electronic states, 2 runs (108 to 110 atoms): 225 to 273 s each on 32 vCPUs (AMD EPYC).", "r²SCAN+rVV10 force constants by finite differences in the DFT code, 2 runs (108 to 110 atoms): 3,407 to 3,519 s each on 32 vCPUs (AMD EPYC).", "r²SCAN+rVV10 force constants by finite differences in the DFT code (2 atoms): 25 s on 8 vCPUs (AMD EPYC)."]}